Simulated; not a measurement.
{"formula": "Na4BeF6", "space_group": "Cc", "property": "refractive index and optical absorption", "method": {"name": "r²SCAN by independent particles, moved to HSE06's gap, without excitons, local fields, phonons or spin–orbit coupling", "program": "dft", "known_error": "In our tests on 54 crystals with direct gaps over 1.2 eV, it missed the refractive index measured below the gap by 3% on average, while Abbe numbers were about a quarter too high, and absorption near the edge was often only half the measured."}, "notes": ["The onsets rest on HSE06's gap, which is too narrow in such halides, and leave out excitons, which lower a real edge and so take back part of that error. In our tests on five, that gap lay from 1.5 eV under the measured edge of absorption to 0.3 above it.", "The remaining notes are on the crystal's structure and ground state.", "The gap of a halide in r²SCAN is typically 25 to 35% too narrow, by our tests."], "values": {"refractive_index_at_long_wavelengths": 1.29, "electronic_permittivity": 1.67, "refractive_index_at_589_nm": 1.3, "birefringence_at_long_wavelengths": 0.002, "birefringence_at_589_nm": 0.002, "abbe_number": 100, "onset_of_direct_absorption_at_1_per_μm_eV": 8.18, "onset_above_band_gap_eV": 0.09, "onset_of_direct_absorption_at_10_per_μm_eV": 9.26, "direct_absorption_at_589_nm_per_μm": 0, "efficiency_of_an_ideal_solar_cell_0.5_μm_thick_by_direct_absorption_percent": 0.0}, "structure": {"cell": {"a": 10.839, "b": 5.607, "c": 10.929, "beta": 114.73}, "sites": [["Na", "4a", 0, 0.1281, 0], ["Na", "4a", 0.035, 0.3521, 0.2883], ["Na", "4a", 0.2215, 0.156, 0.8409], ["Na", "4a", 0.3264, 0.2792, 0.1673], ["Be", "4a", 0.2666, 0.2575, 0.5576], ["F", "4a", 0.0232, 0.2745, 0.8279], ["F", "4a", 0.1168, 0.1935, 0.4906], ["F", "4a", 0.1564, 0.1625, 0.2068], ["F", "4a", 0.2955, 0.4861, 0.4897], ["F", "4a", 0.3198, 0.3139, 0.7113], ["F", "4a", 0.3562, 0.0495, 0.5444]], "relaxed_in": "r²SCAN", "starting_structure": "a calculated one from the Alexandria database"}, "ground_state": {"method": "r²SCAN", "program": "dft", "energy_above_hull_meV_per_atom": 68, "magnetic_order": "none"}, "notes_on_the_results": {"notes": ["Every transition is moved up by 1.38 eV, which makes the least direct gap 8.10 eV, as in HSE06. That is also its band gap.", "The transition across r²SCAN's least direct gap, at Γ, is weak: its Kane energy 2|p|²/m is 0.82 eV, as a mean over polarisations. That is summed over the 2 transitions within about 0.03 eV of the lowest. The first transition at that point whose mean Kane energy is 1 eV or more lies 0.21 eV higher.", "Some polarisation reaches 1 per μm at 8.12 eV, and at 8.31 eV all of them do, a spread of 0.19 eV. The first polarisation lies along b and the last at 8° from a, 90° apart."]}, "run_times": {"this_property": ["HSE06 single point with band energies (22 atoms, 25 k-points, bands at 7 k-points): 75 s on 16 vCPUs (Intel Xeon).", "r²SCAN single point with independent-particle optics (22 atoms, 64 k-points, 155 bands, k·p interpolation between the k-points): 3.5 min on 4 vCPUs (Intel Xeon).", "r²SCAN single point with independent-particle optics (22 atoms, 64 k-points, 1 k-point for the optics, 49 empty bands): 76 s on 4 vCPUs (Intel Xeon).", "Together these used 39 vCPU-minutes."]}}